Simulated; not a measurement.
{"formula": "MnTiO3", "space_group": "P-1", "property": "magnetic ground state among collinear orders", "method": {"name": "r²SCAN+U (U = 1.7 eV on Mn and 1.4 eV on Ti)", "program": "dft", "known_error": "On oxides and halides with a U in our tests, it told rightly whether a magnet has a net moment or is an antiferromagnet in 158 of 184, missed measured ordered moments by 0.3 μB on average, and gave an order to 10 of 11 that really have none. Its competing phases and elements may have used any of our builds. Put on one zero, their energies agreed within 0.13 meV per atom in nine of ten, but about one magnetic run in fifty ended in another state."}, "notes": ["The moments are spins alone, and a site's is that within a sphere whose radius is about 0.4 of its atom's shortest bond.", "In our tests on oxides of divalent Mn or Ni, the gap in r²SCAN with a U was mostly too narrow, by up to 1.8 eV."], "caution": "Some of these results are doubtful; see the notes after them.", "structure": {"cell": {"a": 3.028, "b": 6.004, "c": 6.659, "alpha": 106.6, "beta": 90.33, "gamma": 104.31}, "sites": [["Mn", "2i", 0.1348, 0.2798, 0.3271], ["Ti", "2i", 0.3533, 0.7069, 0.1827], ["O", "2i", 0.0479, 0.0923, 0.8083], ["O", "2i", 0.282, 0.5692, 0.8673], ["O", "2i", 0.3491, 0.693, 0.4552]], "relaxed_in": "r²SCAN+U (U = 1.7 eV on Mn and 1.4 eV on Ti)", "starting_structure": "a calculated one from the Alexandria database"}, "values": {"magnetic_order": "antiferromagnetic", "kind_of_order_is_decided_in_this_method": true, "net_moment_μB_per_formula_unit": 0.0, "site_moments_μB": {"Mn": [4.1, -4.1]}, "list_of_orders": [{"order": "the ground state's order (spins opposed in all of the Mn–Mn pairs at 3.04 Å, none at 4.53 Å and all at 4.58 Å)", "energy_meV_per_magnetic_atom": -21}, {"order": "spins opposed in all of the Mn–Mn pairs at 3.04 Å, all at 4.53 Å and all at 4.58 Å", "energy_meV_per_magnetic_atom": -21}, {"order": "spins opposed in all of the Mn–Mn pairs at 3.04 Å, none at 4.53 Å and none at 4.58 Å", "energy_meV_per_magnetic_atom": -20}, {"order": "spins opposed in all of the Mn–Mn pairs at 3.04 Å, all at 4.53 Å and none at 4.58 Å", "energy_meV_per_magnetic_atom": -20}, {"order": "parallel spins", "energy_meV_per_magnetic_atom": 0}]}, "ground_state": {"method": "r²SCAN+U", "program": "dft", "energy_above_hull_meV_per_atom": 61}, "notes_on_the_results": {"notes": ["By their coarse meshes of k-points, the list's energies can be several meV off.", "The crystal lies 61 meV per atom above another structure of this formula, a measured one (COD 9007384) in space group R-3.", "Spins are opposed in all of the Mn–Mn pairs at 3.03 Å and in all at 3.25 Å. The spins form alternating (−1 1 1) layers, 2.6 Å apart.", "This is the lowest state found from 12 collinear starts. The list's distances and energies, per Mn, are from rougher runs with fewer k-points, on the structure relaxed from parallel spins. With the two compared states relaxed and with the full k-points, this state lies 22 meV per Mn below parallel spins. The list leaves out further states, from −2.2 up."]}}